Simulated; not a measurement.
{"formula": "Na3BP2", "space_group": "P2_1/c", "property": "point defect", "of": {"defect": "Be on B's site"}, "method": {"name": "r²SCAN supercell at one k-point, searched from several starting structures in PBEsol, corrected for its size, and set against HSE06's band edges", "program": "VASP 6.6.1, with our DFT code for the band edges and the permittivity, and pydefect 0.10.1 for the correction", "known_error": "Twenty-four acceptors' levels were 0.26 eV from measured ones on average, and mostly too deep, and localised holes were up to 0.8 eV too deep; formation energies were 0.5 eV off for Schottky and Frenkel pairs, nearly all in halides, and a like calculation of neutral oxygen vacancies was 0.8 eV off."}, "notes": ["Charges from +1 to −1 were calculated, in a supercell of 72 atoms whose images lie 11.6 Å apart. There, at one mean-value k-point, away from Γ, VASP relaxed eight defect structures with PBEsol, and then, with r²SCAN, the best at each charge that the defect held. A relaxation stops, often at its first step in the second functional, once it is predicted to gain under 4 meV more in the first or 8 meV in the second, and that gain is counted. One that runs out of steps may have up to 50 meV left. The size correction (after Kumagai and Oba) uses a static permittivity of 7.0 to 12.3 by axis.", "The remaining notes are on the crystal's structure and ground state.", "The gap in r²SCAN is typically 20 to 30% too narrow, by our tests."], "caution": "Some of these results are doubtful; see the notes after them.", "values": {"host_band_gap_eV": 2.61, "stable_charges": [0, -1], "further_charges_may_be_stable": true, "transition_levels": [{"charges": "0/-1", "above_valence_band_eV": 0.73, "below_conduction_band_eV": 1.88, "kind": "hole localised at the defect"}], "formation_energy_with_fermi_level_at_valence_band_top_eV": {"0": 1.21, "-1": 1.94}, "formation_energy_with_fermi_level_in_mid_gap_eV": 0.64, "growth_for_these_energies": {"favours_the_defect": "most", "chemical_potentials_from_elements_at_0_K_eV": {"Be": -0.71, "B": -0.33}, "in_equilibrium_with": ["the phases into which the crystal would decompose, in its place", "solid BP from the Materials Project", "solid Na₃P from the Materials Project", "solid Na₅P₄ (structure by analogy)", "solid NaBeP (structure by analogy)"]}, "unpaired_electrons": {"0": 1, "-1": 0}, "capture_of_a_carrier": {"charge_before": 0, "captures": "electron", "zero_phonon_line_eV": 1.88, "relaxation_energy_eV": 0.37, "mean_phonon_energy_meV": 31, "huang_rhys_factor": 12.2, "classical_barrier_to_nonradiative_capture_eV": 1.52, "emission_peak_if_radiative_eV": 1.51, "emission_width_at_300_K_eV": 0.35}}, "structure": {"cell": {"a": 6.97, "b": 9.227, "c": 9.112, "beta": 110.91}, "sites": [["Na", "4e", 0.2226, 0.0258, 0.3898], ["Na", "4e", 0.2417, 0.0676, 0.9761], ["Na", "4e", 0.2628, 0.7144, 0.1823], ["B", "4e", 0.226, 0.1715, 0.6821], ["P", "4e", 0.002, 0.7241, 0.3644], ["P", "4e", 0.4475, 0.0605, 0.732]], "relaxed_in": "r²SCAN", "starting_structure": "a measured one from the Crystallography Open Database"}, "ground_state": {"method": "r²SCAN", "program": "our DFT code", "energy_above_hull_meV_per_atom": 6, "magnetic_order": "none"}, "notes_on_the_results": {"notes": ["Aligned by the mean electrostatic potential, HSE06's valence-band top lies 0.24 eV below r²SCAN's, and its conduction-band bottom 0.06 eV above r²SCAN's, whose gap is 2.31 eV with the supercell's settings. Unless it is said below, a deep level stays put while those edges move, so its depth changes by that edge's shift.", "At the level (0/−1) the hole is localised on and around one P (one with 1 Be and 6 Na neighbours). Its energy is taken from the orbital that it empties, in the distorted cell with that orbital filled, since r²SCAN would spread it out, and moves with the valence-band top from r²SCAN to HSE06. It isn't known whether the defect can turn positive, since no starting structure put a second hole into the first one's distortion.", "At a charge of −1, it has 2 P at 1.95 Å, where B had 2 P at 1.77 Å. At a charge of 0 the defect has the localised hole. 43% of its orbital is on one P, with 34% on another P nearby. The first P's bond to Be, of 1.95 Å, hardly changes, and its 6 bonds to Na, of 2.77 to 3.03 Å, lengthen by between 0.07 and 0.13 Å.", "These energies put the crystal 6 meV per atom above its competing phases of other formulas, which is within the functional's error, so it is taken as level with them, which narrows the chemical potentials' range or fixes them.", "At a charge of 0 the defect can capture an electron from the conduction-band bottom, which frees 1.88 eV. The atoms then move, by 2.0 amu^½ Å in mass-weighted distance, and give 0.37 eV to phonons, so the emission peaks at 1.51 eV. Of that relaxation, 0.20 eV is the correction for the cell's size, mostly for the ions' polarisation beyond it. The motion and its forces are only those within the cell. By the forces that set off that motion, the phonons' mean energy is 31 meV, and so the Huang–Rhys factor is 12. That makes the band 0.25 eV wide at half its height in the cold, and 0.35 eV at 300 K. The two states' parabolas cross 1.5 eV up, which is the classical barrier to capture without light. Any error in HSE06's gap passes into these energies. Stiff modes rule the phonons' mean energy, so the Huang–Rhys factor is a lower bound. The electron is taken from its band's edge, though by this method it first traps itself in this crystal, by perhaps 0.22 eV, which would lower the zero-phonon line by as much. In our tests in GaN, this method's emission peaks were 0.15 to 0.9 eV too low.", "With the Fermi level less than 0.67 eV below the conduction-band bottom its energy is below zero, so it would form until it had pushed the Fermi level back.", "Only the nearest neighbours are listed, so longer bonds may be left out. HSE06 often makes so wide a gap too narrow, by a few tenths of an eV or, in the widest, by over 2 eV, so levels may lie further from one edge or both than is given, and one just inside the true gap may be missed. The edges' error also passes into the formation energies of charged states, and of those with a shallow or localised carrier.", "The remaining notes are on the crystal's structure and ground state.", "An estimate puts this formula's other structure higher. It rests on a stored DFT result in our DFT code's r²SCAN+rVV10, shifted by a fit to the scale of our DFT code's r²SCAN. Only the shift depends on a structure that a learned potential relaxed."]}, "run_times": {"this_property": ["Our DFT code, r²SCAN single point (24 atoms, 20 k-points): 23 s on 4 vCPUs (AMD EPYC 7R43).", "Our DFT code, HSE06 single point with band energies (24 atoms, 20 k-points, bands at 4 k-points): 3.0 min on 32 vCPUs (Intel Xeon).", "Our DFT code, r²SCAN single point with band energies (24 atoms, 40 k-points, bands at 4 k-points): 9 s on 16 vCPUs (AMD EPYC).", "Our DFT code, r²SCAN DFPT Γ-point phonons, permittivity and Born charges with their ground state (24 atoms, 24 k-points, further k-points of its own for the field's response): 60 s on 16 vCPUs (AMD EPYC).", "pydefect, finite-size charge corrections, 13 runs: 2 to 4 s each on 4 vCPUs (AMD EPYC), summing to 31 s.", "Its runs, timed or not, include those on the perfect crystal, and any on an element, but not those behind its hull of competing phases."]}}